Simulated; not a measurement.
{"material": "amorphous Bi₅₀Ti₅₀ oxide", "nominal_atomic_percent": {"Bi": 18.18, "O": 63.64, "Ti": 18.18}, "how_its_cells_were_made": "The learned potential PET-MAD-S 1.6 cooled 6 melts of about 99 atoms (starting temperature 3200 to 4000 K) at 70 to 87 K/ps, with its pressure corrected to DFT's, to 45% of their starting temperature, and then to 300 K in a few ps. VASP, in r²SCAN+rVV10 without spin, then relaxed each glass's atoms and volume at 0 K. Springs kept the hot anions from pairing. So fast a quench leaves more disorder than a real glass has, and the composition may really crystallise or unmix.", "cell": "Number 5 of 6. One cell's values scatter about the glass's.", "atoms_in_the_cell": {"Bi": 18, "O": 63, "Ti": 18}, "structure": {"method": "A learned potential's quench, last relaxed in r²SCAN+rVV10 by our DFT code.", "cubic_cell_side_angstrom": 11.285, "positions_angstrom": {"Bi": [[0.06, 9.89, 1.8], [0.83, 4.54, 1.35], [4.9, 10.37, 3.83], [2.54, 9.68, 10.37], [8.54, 0.42, 6.43], [8.75, 9.34, 9.09], [5.69, 7.62, 10.33], [0.83, 5.22, 8.62], [6.91, 3.61, 10.43], [9.44, 6.31, 10.93], [6.25, 3.36, 5.28], [2.87, 4.67, 5.49], [6.0, 0.0, 0.42], [5.45, 0.77, 8.14], [10.44, 4.06, 5.53], [9.36, 1.71, 2.18], [5.03, 5.16, 1.63], [10.08, 7.75, 4.99]], "O": [[0.33, 11.09, 7.66], [1.38, 0.3, 0.35], [6.25, 9.7, 10.34], [9.06, 5.96, 4.12], [1.97, 8.26, 0.66], [3.63, 10.79, 5.55], [2.9, 8.57, 3.32], [4.88, 5.13, 10.3], [10.11, 8.69, 7.58], [0.44, 9.2, 9.75], [3.94, 10.8, 1.03], [0.13, 0.33, 3.01], [5.7, 7.96, 4.75], [10.19, 5.58, 1.61], [6.88, 5.37, 5.77], [5.22, 1.3, 3.85], [2.54, 9.64, 7.95], [1.51, 7.23, 8.04], [3.68, 0.9, 10.16], [2.12, 2.68, 11.11], [9.43, 5.39, 7.31], [4.4, 2.51, 1.33], [4.29, 6.17, 7.69], [6.78, 5.98, 2.86], [4.83, 4.1, 3.63], [3.11, 7.63, 5.85], [1.18, 0.98, 5.57], [6.46, 10.47, 5.27], [7.92, 7.23, 8.95], [6.69, 4.71, 8.44], [7.75, 7.57, 6.28], [2.57, 1.26, 2.6], [7.84, 5.17, 0.46], [0.74, 6.54, 4.95], [8.03, 1.7, 0.52], [7.5, 10.01, 7.52], [9.25, 10.38, 1.98], [5.1, 8.77, 7.48], [9.16, 0.4, 8.43], [4.9, 7.46, 1.13], [3.72, 7.96, 9.68], [8.21, 8.32, 3.76], [10.14, 2.17, 6.58], [4.54, 3.7, 6.44], [0.57, 5.37, 10.76], [4.72, 2.7, 8.85], [1.08, 9.38, 5.87], [8.33, 3.54, 2.92], [10.85, 2.75, 0.92], [6.92, 1.71, 6.88], [1.05, 3.84, 6.54], [6.84, 1.12, 9.67], [2.52, 1.28, 7.7], [11.14, 2.92, 3.72], [6.52, 9.9, 2.04], [2.72, 4.21, 8.74], [0.66, 2.28, 9.12], [0.06, 8.57, 3.45], [8.89, 3.14, 9.64], [2.54, 3.04, 4.21], [2.99, 5.82, 2.11], [8.58, 7.9, 0.73], [10.2, 0.58, 10.81]], "Ti": [[6.42, 8.95, 6.31], [4.66, 4.63, 8.58], [7.8, 5.98, 7.5], [0.58, 8.96, 8.0], [0.36, 1.65, 10.91], [3.08, 1.18, 0.73], [2.81, 2.31, 9.24], [0.46, 1.53, 7.37], [2.2, 10.87, 6.52], [8.73, 1.39, 9.95], [4.04, 2.42, 3.14], [1.13, 1.62, 3.86], [8.52, 5.22, 2.48], [1.76, 8.07, 4.74], [8.09, 9.03, 2.1], [3.17, 7.63, 1.79], [7.05, 6.82, 4.54], [3.49, 7.82, 7.65]]}}, "density": {"method": "The volume that VASP's r²SCAN+rVV10 gave after the learned potential's quench.", "known_error": "It was 4% from the measured density (root mean square) in 45 oxide glasses and dense films.", "g_per_cm3": 6.51}, "thermal_conductivity": {"method": "Calculated by the harmonic theory of Allen and Feldman, in r²SCAN+rVV10 without spin, by our plane-wave PAW DFT code. That relaxed the cell's atoms again at its volume, to 0.003 eV/Å, and found its force constants by perturbation theory, at 500 eV and Γ. They were interpolated to 4×4×4 wavevectors, with the long-ranged forces of the Born charges. A mode's diffusivity sums its couplings to the others by the heat flux, and we gave that sum's delta function a Gaussian's standard deviation of 0.99 meV, which is four spacings of the lower half of the modes. The modes have Bose–Einstein statistics, and the structure is frozen at every temperature. Anharmonicity, the long free paths of sound waves, any electrons' heat and a film's interfaces are left out.", "known_error": "It usually reads low, and it failed its check on films. For about 55 bulk oxide glasses at room temperature, it gave a median 0.8 of the measured value, and 0.65 to 1.1 for eight in ten. About a quarter of those were measured as diffusivities, which we multiplied by our own heat capacities. For 19 oxide and nitride films the median was 0.8 too, but that range was 0.5 to 1.6, and it predicted the changes between one laboratory's films no better than assuming none. In–Zn and In–Ga–Zn oxides read 0.45 to 0.75, and no oxide of Hf or Zr could be checked. Other temperatures are nearly unchecked, and the cold values can be much lower still, as Si₃N₄'s was at 100 K.", "cautions": ["Some of these results are doubtful; see the notes after them."], "at_300_k_w_per_m_k": 0.659, "along_x_y_and_z_at_300_k_w_per_m_k": [0.637, 0.677, 0.662], "by_temperature_w_per_m_k": {"100 K": 0.335, "150 K": 0.455, "200 K": 0.545, "250 K": 0.611, "300 K": 0.659, "400 K": 0.72, "500 K": 0.754, "600 K": 0.775}, "notes_on_the_results": {"cautions": ["In this cell, some interpolated modes away from Γ are imaginary, and are left out."]}}, "dielectric_response": {"method": "Perturbation theory in r²SCAN+rVV10 by our DFT code, on a shifted 2×2×2 mesh, with the ions' part from the harmonic modes at Γ. One soft mode can dominate that part in a cell.", "known_error": "These weren't themselves checked against measurements. In 356 oxide cells both constants were a median 2% above those of a method in VASP, whose static constant erred by about 25% against measured oxides. That one was 1.6 to 1.8 times too high for five of nine films with much La or Zr, and only 0.4 to 0.6 of the four highest measured constants, those of Nb₂O₅, SrTa₂O₆, LaLuO₃ and a bismuth borate.", "electronic_dielectric_constant": 5.22, "static_dielectric_constant": 29.6, "mean_born_charges_e": {"Bi": 4.34, "O": -2.62, "Ti": 4.82}}, "run_times": ["r²SCAN+rVV10 relaxation, perturbation theory with a field and Allen–Feldman sums in our DFT code (99 atoms): 671 s on 16 vCPUs (AMD EPYC)."]}